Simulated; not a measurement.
{"step": "AlH(CH3)2Cl* + TaCl4* → Al(CH3)2Cl* + TaHCl4*", "face": "Al₃Ta(110)", "about": "Part of a network of reactions for the thermal atomic layer deposition of Al3Ta on itself. The slab was cut from the crystal at rev-vdW-DF2's lattice (a = 3.846, c = 8.550 Å), and is 8.1 Å thick, with its lowest 57% of atoms held and Al outermost. In rev-vdW-DF2 it had the lowest surface energy of 23 endings of 9 low-index faces that aren't polar, each in its smallest cell, at chemical potentials midway between those of the film's equilibria with its two neighbouring solids. In rev-vdW-DF2's tests of this slab with Cl, CO and an adatom, a finer k-mesh than the energies' moved an energy of adsorption by up to 0.01 eV (0.7%), a wider cell (where the site was the same) by 0.01 eV (0.6%), and more held layers by 0.04 eV (2.3%), where the percentages are of those energies' mean size.", "method": "Plane-wave PAW DFT in our DFT code. rev-vdW-DF2 made the structures and vibrations, from starts that learned potentials proposed, and r²SCAN+rVV10, optB88-vdW and RPBE are single points on those structures. optB88-vdW is close kin to rev-vdW-DF2, so their agreement shows little, and RPBE has no dispersion, so it binds large fragments too weakly. A star marks what is adsorbed. Each fragment is alone in its cell on a clean face, where a film that grows is crowded and rough. Energies are electronic, with no zero-point energy unless they say so. The slab is Al66Ta18, with its lowest 48 atoms held, in a cell of 1.40 nm² by 27.5 Å, with a dipole correction. Its k-mesh is 2×2 shifted for structures and 3×3 for energies, which are extrapolated from a Gaussian smearing of 0.2 eV. Each energy had a search for lower electronic states. rev-vdW-DF2's also tested for a magnet, and the other methods have spin only where it found one. Wavenumbers are with the slab held still, so by the reduced mass the stretch of a bond to one of its atoms is too low, by up to about half where that atom is much the lighter. Reactants and products are each at their lowest found, and apart, from runs that aren't among those timed here. For a metal complex that any cycle doses, a whole silane, H2, O2, O3 and N2O, that is only among the forms in which it lands from the gas. Atoms count as bonded within 1.22 times the sum of their covalent radii plus 0.1 Å, and hollows of different stacking aren't told apart.", "search": "The learned potential PET-MAD began 36 scans and 80 guesses with the bonds half made, and refined the lowest, which it also tried at 24 other places. Another learned potential climbed from 32 copies of the lowest tops. DFT tried 4 of the lowest paths, and a lower one may exist. Moves between sites and conformers are taken to be faster than the step. One calculator jumped between all these structures, which is the likely cause of any warning on its trajectory's energy.", "known_errors": ["Against 15 barriers of small molecules on Ru, Rh, Ir and NiAl, derived from measurements (three are those of functionals that match molecular beams, one of them RPBE), the mean absolute error was 0.41 eV (46% of the mean size) in rev-vdW-DF2, 0.50 (55%) in r²SCAN+rVV10, 0.35 (39%) in optB88-vdW and 0.16 (18%) in RPBE. On average rev-vdW-DF2 put the 7 from the gas 0.56 eV (77%) too low, the 5 splittings on the surface 0.29 eV (31%) too low and the 3 recombinations 0.28 eV (22%) too high. In rev-vdW-DF2, 29 differences between them of over 0.2 eV (0.87 on average) were 58% off, and 86% had the right sign. So rev-vdW-DF2 missed our pass mark (0.2 eV and 25%, with differences under 50% off and 85% right in sign). RPBE met it. Trends between faces are barely tested. No measured case had a halogen, a precursor or a large ligand, or was on Mo or a silicide.", "In all 26 whole reactions that were checked against tabulated enthalpies (of metal halides, carbonyls and RuO₄), all four methods put the way from the gaseous precursor to the film too far uphill, by a mean 1.6 to 1.9 eV a molecule (47% to 57% of the mean size). Their spread doesn't show this error, and how it's shared among the steps is unknown.", "A random 162 steps were searched again on PET-MAD alone, about three times as hard and from another seed. In rev-vdW-DF2 its top was over 0.1 eV lower (about 14% of a typical barrier) in 24, and that much higher in 11. Only 10 of the lower ones were converged saddles that lead to the products, and those were at most 0.5 eV lower.", "As a test of the program alone, VASP made r²SCAN+rVV10 single points on the same structures for 1099 steps of smaller fragments without spin. Its barriers differed from our DFT code's by a mean 0.004 eV (0.6% of their mean size), and by at most 0.03."], "outcome": "The top is a saddle that was converged on DFT's forces, with a negative curvature along its mode. DFT relaxations from its two sides gave the structures before and after it. Those could stop at 0.05 eV/Å, so either may be a shelf and no true minimum.", "top_above_the_reactants_eV": {"r²SCAN+rVV10": 1.64, "optB88-vdW": 1.49, "RPBE": 1.91}, "reaction_energy_eV": {"rev-vdW-DF2": 0.14, "r²SCAN+rVV10": 0.07, "optB88-vdW": 0.29, "RPBE": 0.34, "range": "0.27 eV, 129% of their mean size (0.22 eV without RPBE)", "signs": "agree"}, "rates": {"about": "By transition-state theory, at kT/h over the highest in free energy of the top and the two sides, with no tunnelling, diffusion or count of equivalent paths. Where two fragments meet, a constant is per site, and is to be multiplied by both coverages. The adsorbate's atoms vibrate harmonically on a rigid slab, with imaginary modes and those under 50 cm⁻¹ raised to that, which understates the entropy of what is loosely bound.", "°C": [200, 300, 400], "forward": {"rev-vdW-DF2_zero_point_change_to_the_top_eV": -0.03, "rev-vdW-DF2_prefactor_over_the_top_at_300_°C_per_s": "7.8e+11", "log10_rate_constant_per_s": {"rev-vdW-DF2": [-3.8, -1.1, 0.9], "r²SCAN+rVV10": [-5.3, -2.3, -0.2], "optB88-vdW": [-3.7, -0.9, 1.0], "RPBE": [-8.1, -4.6, -2.2], "range": [4.4, 3.7, 3.2], "range_without_RPBE": [1.6, 1.4, 1.2]}}, "backward": {"rev-vdW-DF2_zero_point_change_to_the_top_eV": -0.04, "rev-vdW-DF2_prefactor_over_the_top_at_300_°C_per_s": "7.2e+12", "log10_rate_constant_per_s": {"rev-vdW-DF2": [-1.3, 1.2, 3.0], "r²SCAN+rVV10": [-3.5, -0.6, 1.4], "optB88-vdW": [0.5, 2.6, 4.2], "RPBE": [-3.5, -0.7, 1.4], "range": [4.0, 3.3, 2.8], "range_without_RPBE": [4.0, 3.2, 2.8]}}}, "in_rev-vdW-DF2": {"apart": {"AlH(CH3)2Cl*": "Cl to 1 Al; H to 1 Al", "TaCl4*": "Ta to 4 Al and 1 Ta; Cl to 1 Al (×4)", "Al(CH3)2Cl*": "Al to 3 Al and 1 Ta; C to 1 Al; Cl to 1 Al", "TaHCl4*": "Ta to 4 Al and 1 Ta; Cl to 1 Al (×3); H to 1 Al"}, "along_the_path": {"before": {"eV_against_the_top_on_the_structures_mesh": -0.41, "parting_Al1–H11_Å": 1.69, "forming_H11–Ta12_Å": 3.74, "bonded": "Al to 1 Al; C to 1 Al; H to 1 Al; Ta to 4 Al and 1 Ta; Cl to 1 Al (×4)"}, "top": {"eV_against_the_top_on_the_structures_mesh": 0.0, "parting_Al1–H11_Å": 1.92, "forming_H11–Ta12_Å": 2.56, "bonded": "H to 1 Al; Ta to 4 Al and 1 Ta; Cl to 1 Al (×3)"}, "after": {"eV_against_the_top_on_the_structures_mesh": -0.79, "parting_Al1–H11_Å": 3.02, "forming_H11–Ta12_Å": 1.83, "bonded": "H to 1 Al; Ta to 4 Al and 1 Ta; Cl to 1 Al (×3)"}}, "at_the_top": {"bonds_to_the_slab_Å": {"H11–Al(s)": [1.7], "Ta12–Ta(s)": [2.75], "Ta12–Al(s)": [3.0, 3.04, 3.1, 3.18], "Cl13–Al(s)": [2.35], "Cl14–Al(s)": [2.29], "Cl16–Al(s)": [2.42]}, "own_bonds_Å": {"Al1–C2": 1.97, "Al1–C6": 1.98, "Al1–Cl10": 2.16, "Al1–H11": 1.92, "Ta12–Cl13": 2.49, "Ta12–Cl14": 2.6, "Ta12–Cl15": 2.37, "Ta12–Cl16": 2.5}, "bader_charge_e": -2.3, "bader_charges_e": {"Al1": 2.28, "C2": -0.71, "C6": -0.69, "Cl10": -0.82, "Ta12": 1.27, "Cl13": -0.72, "Cl14": -0.73, "Cl15": -0.59, "Cl16": -0.71}, "work_function_eV": {"clean": 4.01, "with_it": 5.01}, "d_band_centre_of_the_bonded_atoms_when_clean_eV": 0.47, "largest_move_of_a_slab_atom_Å": 0.2, "wavenumbers_cm-1": "167i 36 44 46 63 68 78 85 97 105 108 123 128 133 134 161 167 175 194 198 204 214 243 253 267 300 398 468 558 568 593 660 670 697 786 1143 1155 1377 1387 1393 1401 1468 2886 2914 2959 2980 2989 2994", "structure_Å": "Al1 0.00 0.00 3.26; C2 -1.96 -0.17 3.16; H3 -2.29 -0.85 2.36; H4 -2.32 -0.59 4.12; H5 -2.48 0.79 3.03; C6 1.21 -1.55 3.01; H7 2.05 -1.33 2.33; H8 1.64 -1.84 3.98; H9 0.67 -2.43 2.62; Cl10 0.67 1.30 4.85; H11 0.53 1.09 1.77; Ta12 1.41 3.49 1.67; Cl13 3.00 1.71 2.38; Cl14 0.61 5.89 2.31; Cl15 -0.84 3.25 2.38; Cl16 3.44 4.80 2.34; Al(s) 0.19 1.20 0.11; Ta(s) 1.59 3.45 -1.07; Al(s) 0.18 5.71 0.06; Al(s) 3.04 1.27 0.08; Al(s) 3.06 5.59 0.08"}}, "doubts": ["Some of these results are doubtful; see the notes after them."], "notes_on_the_results": {"doubts": ["TaCl4* had the program's warning on its electronic state: unconfirmed state."]}, "run_times": ["a search for a fragment's poses with the learned potential PET-MAD (95 atoms): 512 s on 16 vCPUs (AMD EPYC).", "a search for a step's saddles with the learned potential PET-MAD (100 atoms): 5,946 s on 16 vCPUs (Intel Xeon).", "rev-vdW-DF2 search for a saddle and its ends in our DFT code, with the learned potential PET-MAD choosing the steps, 3 runs (100 atoms): 1,702 to 5,099 s each on 16 vCPUs (AMD EPYC, Intel Xeon).", "rev-vdW-DF2 relaxation of a slab in our DFT code (84 atoms): 35 s on 16 vCPUs (AMD EPYC).", "rev-vdW-DF2 single point on a slab in our DFT code, with a search for lower electronic states, 3 runs (84 to 100 atoms): 17 to 275 s each on 16 vCPUs (AMD EPYC).", "r²SCAN+rVV10 single point on a slab in our DFT code, with a search for lower electronic states, 2 runs (84 to 100 atoms): 101 to 169 s each on 16 vCPUs (AMD EPYC).", "optB88-vdW single point on a slab in our DFT code, with a search for lower electronic states, 2 runs (84 to 100 atoms): 38 to 61 s each on 16 vCPUs (AMD EPYC).", "RPBE single point on a slab in our DFT code, with a search for lower electronic states, 2 runs (84 to 100 atoms): 43 to 60 s each on 16 vCPUs (AMD EPYC).", "searches for saddles and their ends with a learned potential, and not DFT (100 atoms): 31 s on one shared H100.", "rev-vdW-DF2 relaxation of a held top in our DFT code, with the learned potential PET-MAD choosing the steps (100 atoms): 189 s on 16 vCPUs (Intel Xeon).", "rev-vdW-DF2 force constants of an adsorbate by finite differences in our DFT code, 3 runs (100 atoms): 938 to 2,793 s each on 16 vCPUs (AMD EPYC, Intel Xeon)."]}